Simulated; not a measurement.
{"guest": "Hf", "face": "Nb(110)", "about": "Hf in place of Nb, from the face inwards. That bears on whether it gathers at the face of a growing film of Nb, or is buried in it.", "method": "Plane-wave PAW DFT in VASP 6.6.1, with its usual datasets at 450 eV. rev-vdW-DF2 made the structures, from the proposals of the learned potential PET-MAD. RPBE, BEEF-vdW and r²SCAN+rVV10 are single points on those, with all lengths scaled to each one's own lattice. The face is an ideal one, in a small cell with no other defect, and energies are electronic unless they say otherwise. The slab is Nb48, 11.6 Å thick with its lowest 16 atoms held, in a cell of 0.61 nm² by 25.1 Å. Its k-mesh is 3×3 for structures and 4×4 shifted for energies, which are extrapolated from a Gaussian smearing of 0.2 eV, and have a dipole correction. The slab's runs have no spin, and each state was tested for a magnet from one start in rev-vdW-DF2. Against rev-vdW-DF2's, lengths are +1.2% in RPBE, +0.8% in BEEF-vdW, +0.1% in r²SCAN+rVV10. The guest is counted from solid Hf, and the atom that it replaces from solid Nb.", "search": "One Nb atom was replaced in each of 3 of its planes. At each site, PET-MAD relaxed 32 starts up to 1.5 Å off the site, and DFT the lowest one or two that stayed within 2.4 Å of it and left the other atoms on theirs. Any structure in which whole planes of the film had slid was set aside, even if lower, since these values are for the unfaulted film. The guest may be lower between the atoms, on top of the face, or where a neighbour has filled the site, none of which is sought here, and nor is any barrier.", "known_errors": ["Our check against measurements, mostly quoted ones, had only lone atoms in pure metals, with no halogen and only two on a lattice site. It added the interstitials' zero-point energies. For the deepest H's energy against the enthalpy of solution in the bulk, in 14 cases (H), rev-vdW-DF2 was off by a mean 0.11 eV (24% of their mean size), and by 21% in the changes between them, which met our mark. The first figure is 42% in RPBE, 52% in BEEF-vdW and 23% in r²SCAN+rVV10. For the face's state against the deepest, beside the enthalpy of segregation, in 15 cases (C, S, Si and H), rev-vdW-DF2 was off by a mean 0.29 eV (23% of their mean size), and by 56% in the changes between them, which missed our mark. The first figure is 25% in RPBE, 25% in BEEF-vdW and 30% in r²SCAN+rVV10. Those on a lattice site were off by 0.70 eV (50%) and 0.75 eV (79%), against measurements that we had marked beforehand as weak.", "In random samples, the differences between a case's states and tops moved by a mean 0.01 eV (1% of their mean size) and at most 0.10 eV, in 174 cases, with two more k-points each way in rev-vdW-DF2. Lone atoms' formation energies then moved by a mean 0.01 eV (1% of their mean size) and at most 0.14 eV, in 171 cases. The Bader charges' grid wasn't tested.", "Our DFT code, a second code with its own datasets, differed on the energies between states and tops by a mean 0.02 eV (1% of their mean size) and at most 0.14 eV, in 122 cases, and in r²SCAN+rVV10 by a mean 0.02 eV (1% of their mean size) and at most 0.15 eV, in 122 cases. It didn't repeat the formation energies.", "On lattice sites, a larger slab moved those differences in rev-vdW-DF2 by a mean 0.11 eV (13% of their mean size) and at most 0.53 eV, in 18 cases, and the formation energies by a mean 0.09 eV (5% of their mean size) and at most 0.59 eV, in 20 cases.", "Between the atoms, a larger slab moved those differences in rev-vdW-DF2 by a mean 0.08 eV (4% of their mean size) and at most 0.37 eV, in 9 cases, and the formation energies by a mean 0.05 eV (4% of their mean size) and at most 0.20 eV, in 9 cases.", "With three times the starts, on the same potential, 1 of 119 states and 1 of 15 tops were new or over 0.05 eV lower."], "sites": [{"site_under_the_outermost_atoms_Å": 0.0, "the_guest_lies": "in the site", "formation_energy_eV": {"rev-vdW-DF2": -0.19, "RPBE": -0.13, "BEEF-vdW": -0.13, "r²SCAN+rVV10": -0.13, "range": "0.06 eV, 41% of their mean size", "signs": "agree"}, "energy_over_that_at_4.6_Å_eV": {"rev-vdW-DF2": -0.41, "RPBE": -0.39, "BEEF-vdW": -0.36, "r²SCAN+rVV10": -0.38, "range": "0.05 eV, 13% of their mean size", "signs": "agree"}, "in_rev-vdW-DF2": {"move_off_the_site_Å": 0.16, "height_over_the_clean_face's_outermost_atoms_Å": 0.16, "nearest_neighbours_Å": {"Nb": [2.92, 2.92, 2.93, 2.93, 2.93, 2.93, 3.27, 3.27, 3.32, 3.33]}, "bader_charge_e": 0.45, "largest_move_of_a_film_atom_Å": 0.09, "it_and_its_neighbours_Å": "Hf 0.00 0.00 0.16; Nb 1.35 -0.95 -2.24; Nb -1.35 0.96 -2.24; Nb 2.76 0.99 -0.01; Nb 0.02 2.93 -0.01; Nb -2.76 -0.99 -0.01; Nb -0.02 -2.93 -0.01; Nb -2.66 1.88 0.00; Nb 2.66 -1.88 0.00; Nb -1.34 -1.89 -2.23; Nb 1.34 1.89 -2.23"}}, {"site_under_the_outermost_atoms_Å": 2.2, "the_guest_lies": "in the site", "formation_energy_eV": {"rev-vdW-DF2": 0.23, "RPBE": 0.27, "BEEF-vdW": 0.24, "r²SCAN+rVV10": 0.25, "range": "0.04 eV, 16% of their mean size", "signs": "agree"}, "energy_over_that_at_4.6_Å_eV": {"rev-vdW-DF2": 0.01, "RPBE": 0.01, "BEEF-vdW": 0.01, "r²SCAN+rVV10": 0.01, "range": "0.00 eV, of values near zero", "signs": "too near zero to tell"}, "in_rev-vdW-DF2": {"move_off_the_site_Å": 0.02, "height_over_the_clean_face's_outermost_atoms_Å": -2.23, "nearest_neighbours_Å": {"Nb": [2.87, 2.88, 2.89, 2.89, 2.89, 2.89, 2.92, 2.92, 3.19, 3.19, 3.27, 3.27, 3.27, 3.27]}, "bader_charge_e": 0.72, "largest_move_of_a_film_atom_Å": 0.11, "it_and_its_neighbours_Å": "Hf 0.00 0.00 -2.23; Nb 1.40 -0.99 0.09; Nb -1.40 0.99 0.08; Nb 2.72 0.96 -2.22; Nb 0.00 2.89 -2.22; Nb 0.00 -2.89 -2.22; Nb -2.72 -0.96 -2.22; Nb 1.37 -0.97 -4.62; Nb -1.37 0.97 -4.61; Nb 1.32 1.87 0.01; Nb -1.32 -1.87 0.01; Nb 2.67 -1.89 -2.22; Nb -2.67 1.89 -2.22; Nb -1.33 -1.88 -4.55; Nb 1.33 1.88 -4.55"}}, {"site_under_the_outermost_atoms_Å": 4.6, "the_guest_lies": "in the site", "formation_energy_eV": {"rev-vdW-DF2": 0.22, "RPBE": 0.26, "BEEF-vdW": 0.23, "r²SCAN+rVV10": 0.25, "range": "0.04 eV, 17% of their mean size", "signs": "agree"}, "in_rev-vdW-DF2": {"move_off_the_site_Å": 0.04, "height_over_the_clean_face's_outermost_atoms_Å": -4.54, "nearest_neighbours_Å": {"Nb": [2.9, 2.9, 2.9, 2.9, 2.91, 2.91, 2.92, 2.92, 3.25, 3.25, 3.28, 3.28, 3.29, 3.29]}, "bader_charge_e": 0.63, "largest_move_of_a_film_atom_Å": 0.09, "it_and_its_neighbours_Å": "Hf 0.00 0.00 -4.54; Nb 0.01 2.90 -4.55; Nb -0.01 -2.90 -4.55; Nb -2.73 -0.98 -4.55; Nb 2.73 0.98 -4.55; Nb -1.36 0.96 -2.16; Nb 1.36 -0.97 -2.16; Nb 1.36 -0.96 -6.93; Nb -1.36 0.97 -6.93; Nb 2.66 -1.88 -4.55; Nb -2.66 1.88 -4.55; Nb 1.34 1.89 -2.22; Nb -1.34 -1.89 -2.22; Nb -1.34 -1.89 -6.89; Nb 1.33 1.89 -6.89"}}], "run_times": ["rev-vdW-DF2 single points on a crystal at several volumes in VASP, 2 runs (1 to 2 atoms): 280 to 382 s each on 16 vCPUs (AMD EPYC, Intel Xeon).", "RPBE single points on a crystal at several volumes in VASP, 2 runs (1 to 2 atoms): 25 to 37 s each on 16 vCPUs (AMD EPYC, Intel Xeon).", "BEEF-vdW single points on a crystal at several volumes in VASP, 2 runs (1 to 2 atoms): 380 to 448 s each on 16 vCPUs (AMD EPYC).", "r²SCAN+rVV10 single points on a crystal at several volumes in VASP, 2 runs (1 to 2 atoms): 96 to 334 s each on 16 vCPUs (AMD EPYC, Intel Xeon).", "a search with the learned potential PET-MAD, 4 runs (48 atoms): 25 to 98 s each on 16 vCPUs (AMD EPYC, Intel Xeon).", "rev-vdW-DF2 relaxation of a slab in VASP, with the learned potential PET-MAD choosing the steps, 5 runs (48 atoms): 1,000 to 2,736 s each on 16 vCPUs (AMD EPYC, Intel Xeon).", "rev-vdW-DF2 single point on a slab in VASP, with Bader's charges by critic2, 4 runs (48 atoms): 724 to 1,199 s each on 16 vCPUs (AMD EPYC, Intel Xeon).", "RPBE, BEEF-vdW and r²SCAN+rVV10 single points on a slab in VASP, 4 runs (48 atoms): 2,712 to 4,356 s each on 16 vCPUs (AMD EPYC, Intel Xeon).", "rev-vdW-DF2 test for spin in VASP, 4 runs (48 atoms): 1,465 to 2,985 s each on 16 vCPUs (AMD EPYC, Intel Xeon)."]}